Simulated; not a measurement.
{"formula": "W2Mn2Fe2GaAl", "space_group": "P-4m2", "property": "magnetic ground state among collinear orders", "method": {"name": "r²SCAN", "program": "dft", "known_error": "On metals of V to Ni other than oxides and halides in our tests, it told rightly whether a magnet has a net moment or is an antiferromagnet in 82 of 96, made strong magnets' net moments 14% too large on average, and gave moments to 13 of 22 that have no magnetic order. Its competing phases and elements may have used any of our builds. Put on one zero, their energies agreed within 0.13 meV per atom in nine of ten, but about one magnetic run in fifty ended in another state."}, "notes": ["The moments are spins alone, and a site's is that within a sphere whose radius is about 0.4 of its atom's shortest bond.", "The values with spin–orbit coupling rest on a further run, with no atom moved and the spins started along c. All the others leave it out.", "r²SCAN puts the magnetic metals Cr, Fe and Co too low in energy beside many of their compounds, so one that has been made can seem unstable, most of all where that element is among its competing phases.", "Plain r²SCAN's moments in the antiferromagnetic metals that we tested were about right where the measured ones are large, but 1 to 2 μB too high where those are about 2 μB or less. Plain r²SCAN also gives moments, small or large, to many metals that have no magnetic order."], "caution": "Some of these results are doubtful; see the notes after them.", "structure": {"cell": {"a": 4.222, "c": 5.941}, "sites": [["W", "1a", 0, 0, 0], ["W", "1c", 0.5, 0.5, 0.5], ["Mn", "2g", 0, 0.5, 0.25], ["Fe", "2g", 0, 0.5, 0.7495], ["Ga", "1b", 0.5, 0.5, 0], ["Al", "1d", 0, 0, 0.5]], "relaxed_in": "r²SCAN", "starting_structure": "a calculated one from the Open Quantum Materials Database"}, "values": {"magnetic_order": "antiferromagnetic", "kind_of_order_is_decided_in_this_method": true, "net_moment_μB_per_formula_unit": 0.0, "site_moments_μB": {"Mn": [2.46, -2.46], "Fe": [2.35, -2.35]}, "with_spin_orbit": {"sizes_of_spin_moments_μB": {"Mn": 2.45, "Fe": 2.34}}, "without_it_on_the_same_k_points": {"sizes_of_spin_moments_μB": {"Mn": 2.45, "Fe": 2.36}}, "list_of_orders": [{"order": "the ground state's order (spins opposed in 1/3 of the Fe–Mn pairs at 2.98 Å)", "energy_meV_per_magnetic_atom": -189}, {"order": "spins opposed in 1/6 of the Fe–Mn pairs at 2.98 Å", "energy_meV_per_magnetic_atom": -77}, {"order": "Fe opposed to Mn (spins opposed in all of the Fe–Mn pairs at 2.98 Å) (0.3 μB on Mn and 0.3 μB on Fe)", "energy_meV_per_magnetic_atom": -36}, {"order": "parallel spins on Mn and Fe with W1 and W2 opposed", "energy_meV_per_magnetic_atom": 0}]}, "ground_state": {"method": "r²SCAN", "program": "dft", "energy_above_hull_meV_per_atom": 129}, "notes_on_the_results": {"notes": ["By their coarse meshes of k-points, the list's energies can be several meV off.", "Spins are opposed in 1/3 of the Fe–Mn pairs at 2.98 Å and in 2/3 of the Fe–Fe pairs at 4.21 Å. The spins form alternating (001) layers, 3.0 Å apart.", "This is the lowest state found from 22 collinear starts. The list's distances and energies, per Mn or Fe atom, are from rougher runs with fewer k-points, on one structure close to the final one. With the two compared states relaxed and with the full k-points, this state lies 179 meV per Mn or Fe atom below the state whose large Mn and Fe spins are parallel. The list leaves out further states, from −68 up."]}}